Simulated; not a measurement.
{"material": "amorphous Si₀.₆Sc₀.₄O₁.₈ on GaN", "family": "amorphous insulators on GaN and silicon carbide", "design": {"channel": "GaN", "host": "Si", "guest": "Sc", "share": 0.4, "nitrogen": 0}, "what": "one cell of amorphous Si₀.₆Sc₀.₄O₁.₈", "formula": "Sc16O72Si24", "method": "Quenched from the melt with the learned potential PET-MAD, which also gave the vibrations, and relaxed with its cell in r²SCAN (our DFT code). The gap with vibrations is from one snapshot, so its difference from the gap at rest is noisy. A gap is at Γ. It passes over one filled level for every 20 anions, and up to as many empty ones that are spread over fewer than ten atoms. The optical permittivity is from r²SCAN in VASP.", "check_against_measurements": {"summary": "Barriers for holes were compared with 18 photoemission values from three groups, mostly of simple oxides on GaN. A change of insulator within one group's values was 0.63 eV off, against 1.03 eV for predicting no change, but among the metal oxides alone it was hardly better than predicting no change. Barriers for electrons failed the same check (1.6 eV off, no better than no change), and oxynitrides, the interface's own dipole and the other properties are unchecked.", "properties": {"barrier for holes": {"bar": "missed, with an error in a change of 0.63 eV, where 0.5 was allowed and predicting no change gives 1.03", "least_change_taken_as_resolved": "0.65 eV"}}, "failed": {"barrier for electrons": "an error in a change of 1.63 eV, against a bar of 0.50 and 1.60 for predicting no change"}}, "known_limit": "Against 12 measured cases on GaN and SiC, ten of this method's conduction edges were within about 0.8 eV, as often high as low. MgO's was about 3 eV too low, and that of an oxide of Al and Ti 1.5 eV too high. So a change in the barrier for electrons between insulators was no better than predicting none.", "caveats": ["By our own rule, a cell is partly crystallised if its cations' strongest Bragg peak is over half a perfect crystal's. Glassy ones have 0.15 to 0.4 of it, and some lie between.", "The hybrid's gaps of these glasses can miss those of real films by about 2 eV either way. Silica's is 9.9 eV against a measured 8.9 (Afanas'ev and Stesmans, 2000), and MgO's barriers on GaN are 2.3 eV for holes and 0.1 for electrons, against a measured 1.2 and 2.8 (Supardan and colleagues, 2019)."], "quench_ps": 13.8, "partly_crystallised": false, "density_g_cm3": 2.614, "optical_permittivity_zz": 2.71, "gap_ev": {"r2scan": 5.076, "hse06": 6.382, "dielectric_dependent_pbe0": 8.12, "dielectric_dependent_pbe0_with_vibrations": 7.926}, "cations": {"Sc": {"anions_around": 5.438, "median_bond_angstrom": 2.114}, "Si": {"anions_around": 4.042, "median_bond_angstrom": 1.622}}, "largest_force_left_ev_angstrom": 0.04, "structure_from_learned_potential": {"lattice_angstrom": [[11.75, 0.0, 0.0], [0.0, 11.75, 0.0], [0.0, 0.0, 11.75]], "sites_fractional": [["O", 0.8878, 0.0182, 0.6477], ["O", 0.5772, 0.4887, 0.911], ["O", 0.0039, 0.248, 0.1991], ["Si", 0.2792, 0.5333, 0.5455], ["O", 0.1771, 0.6252, 0.206], ["Si", 0.0182, 0.1661, 0.3077], ["Si", 0.5299, 0.5489, 0.2464], ["O", 0.5429, 0.9225, 0.6389], ["Si", 0.6107, 0.3278, 0.2911], ["O", 0.165, 0.5298, 0.6214], ["O", 0.8031, 0.5789, 0.961], ["O", 0.2417, 0.428, 0.8226], ["O", 0.6837, 0.452, 0.7404], ["O", 0.6073, 0.7522, 0.7549], ["O", 0.0057, 0.8323, 0.9883], ["Si", 0.4061, 0.3893, 0.408], ["Sc", 0.4595, 0.1685, 0.7623], ["Si", 0.77, 0.1989, 0.9386], ["O", 0.3176, 0.2174, 0.8841], ["Si", 0.467, 0.5215, 0.9891], ["O", 0.6004, 0.7, 0.5148], ["Sc", 0.7803, 0.6874, 0.5594], ["Sc", 0.0984, 0.5143, 0.8087], ["Si", 0.633, 0.7399, 0.3843], ["O", 0.7294, 0.9484, 0.7947], ["O", 0.1508, 0.9382, 0.44], ["O", 0.1057, 0.2671, 0.0059], ["O", 0.806, 0.6229, 0.7077], ["Sc", 0.9656, 0.9475, 0.1188], ["O", 0.1434, 0.1707, 0.3662], ["O", 0.7276, 0.2612, 0.3208], ["O", 0.9439, 0.9903, 0.8593], ["Sc", 0.4528, 0.1213, 0.1916], ["O", 0.4286, 0.495, 0.3224], ["O", 0.9419, 0.8019, 0.5515], ["O", 0.3169, 0.3037, 0.3542], ["Si", 0.2418, 0.8461, 0.4805], ["O", 0.4034, 0.0502, 0.0463], ["Sc", 0.618, 0.2354, 0.5558], ["O", 0.6877, 0.3071, 0.9218], ["O", 0.4962, 0.0315, 0.8455], ["Sc", 0.4634, 0.7552, 0.6218], ["O", 0.3079, 0.7539, 0.7721], ["O", 0.8077, 0.1559, 0.8117], ["O", 0.7777, 0.3279, 0.5276], ["Si", 0.1809, 0.6472, 0.3376], ["Si", 0.1757, 0.7796, 0.7333], ["Sc", 0.8404, 0.4539, 0.654], ["Sc", 0.0138, 0.8812, 0.366], ["O", 0.1148, 0.0163, 0.9971], ["O", 0.6954, 0.1047, 0.0043], ["O", 0.6131, 0.249, 0.7247], ["Si", 0.0585, 0.9283, 0.9053], ["O", 0.1373, 0.8966, 0.7964], ["Si", 0.8343, 0.3124, 0.4004], ["Si", 0.6508, 0.8753, 0.7086], ["O", 0.5001, 0.5613, 0.1148], ["O", 0.9254, 0.2076, 0.4019], ["O", 0.8591, 0.9573, 0.4291], ["O", 0.9255, 0.608, 0.1548], ["O", 0.0328, 0.5717, 0.9671], ["O", 0.3671, 0.8807, 0.5248], ["O", 0.1782, 0.785, 0.5929], ["O", 0.0797, 0.6836, 0.7495], ["Si", 0.6775, 0.0017, 0.0927], ["Sc", 0.8998, 0.5874, 0.325], ["O", 0.4148, 0.6295, 0.9221], ["O", 0.6088, 0.0465, 0.206], ["O", 0.7674, 0.6976, 0.3753], ["O", 0.6372, 0.4611, 0.263], ["O", 0.7455, 0.8567, 0.6028], ["Si", 0.8646, 0.9159, 0.5598], ["O", 0.2164, 0.728, 0.9774], ["Sc", 0.0858, 0.6984, 0.0826], ["O", 0.363, 0.4213, 0.5342], ["Si", 0.2717, 0.179, 0.3202], ["O", 0.3756, 0.0894, 0.3544], ["O", 0.4024, 0.8511, 0.9446], ["Si", 0.9133, 0.5403, 0.0324], ["O", 0.6355, 0.0908, 0.4664], ["O", 0.5292, 0.2695, 0.2016], ["O", 0.2254, 0.5429, 0.4163], ["O", 0.0219, 0.8241, 0.2101], ["Si", 0.3389, 0.3553, 0.8785], ["O", 0.9719, 0.4355, 0.7414], ["O", 0.9211, 0.4054, 0.06], ["Sc", 0.6991, 0.6042, 0.8358], ["O", 0.381, 0.4139, 0.9978], ["Si", 0.4746, 0.9651, 0.9626], ["O", 0.6165, 0.876, 0.3739], ["O", 0.5369, 0.3304, 0.4184], ["O", 0.4581, 0.1519, 0.5941], ["O", 0.8861, 0.2017, 0.0133], ["O", 0.2573, 0.7565, 0.3766], ["Si", 0.9849, 0.2848, 0.0665], ["Sc", 0.7138, 0.0084, 0.3415], ["Si", 0.8423, 0.0286, 0.7787], ["Sc", 0.0414, 0.6454, 0.5746], ["O", 0.8818, 0.4251, 0.3423], ["Sc", 0.4783, 0.0176, 0.4989], ["O", 0.5593, 0.6749, 0.2894], ["O", 0.3656, 0.634, 0.5781], ["O", 0.8985, 0.5656, 0.5213], ["O", 0.2759, 0.17, 0.1817], ["O", 0.4626, 0.3467, 0.8068], ["Si", 0.3332, 0.7394, 0.9131], ["Sc", 0.2247, 0.1488, 0.0171], ["O", 0.7936, 0.9549, 0.1502], ["O", 0.5915, 0.9183, 0.0249], ["Si", 0.6083, 0.3654, 0.8198], ["O", 0.9971, 0.036, 0.2668], ["O", 0.0503, 0.676, 0.3905]]}, "structure_after_r2scan": {"lattice_angstrom": [[11.604, 0.096, 0.029], [0.096, 11.973, 0.106], [0.029, 0.106, 11.638]], "sites_fractional": [["O", 0.8906, 0.0148, 0.6473], ["O", 0.5779, 0.4849, 0.9128], ["O", 0.0024, 0.2464, 0.2005], ["Si", 0.2849, 0.5371, 0.5502], ["O", 0.1813, 0.6268, 0.2045], ["Si", 0.0163, 0.1611, 0.3078], ["Si", 0.5268, 0.5493, 0.2478], ["O", 0.5409, 0.9234, 0.641], ["Si", 0.6086, 0.3292, 0.2889], ["O", 0.1711, 0.5336, 0.6295], ["O", 0.8012, 0.5767, 0.9627], ["O", 0.2387, 0.4245, 0.8263], ["O", 0.6831, 0.4505, 0.7388], ["O", 0.6087, 0.7555, 0.7593], ["O", 0.0068, 0.8316, 0.9847], ["Si", 0.4024, 0.3887, 0.4091], ["Sc", 0.4597, 0.1719, 0.7673], ["Si", 0.7698, 0.1966, 0.9366], ["O", 0.3224, 0.2208, 0.8938], ["Si", 0.4669, 0.5226, 0.9895], ["O", 0.6029, 0.7052, 0.5161], ["Sc", 0.7827, 0.6916, 0.559], ["Sc", 0.0985, 0.5168, 0.8084], ["Si", 0.6326, 0.7392, 0.3816], ["O", 0.7271, 0.9534, 0.7949], ["O", 0.1507, 0.9362, 0.4348], ["O", 0.1035, 0.2602, 0.0032], ["O", 0.8024, 0.6186, 0.7049], ["Sc", 0.9666, 0.9478, 0.1144], ["O", 0.1419, 0.1663, 0.3683], ["O", 0.7277, 0.2643, 0.3194], ["O", 0.9428, 0.9924, 0.8633], ["Sc", 0.4525, 0.1258, 0.1906], ["O", 0.4232, 0.4931, 0.3213], ["O", 0.944, 0.8005, 0.5525], ["O", 0.309, 0.3065, 0.3608], ["Si", 0.2448, 0.8458, 0.4751], ["O", 0.3971, 0.0448, 0.0519], ["Sc", 0.6182, 0.2324, 0.5551], ["O", 0.6869, 0.3044, 0.9222], ["O", 0.4882, 0.0301, 0.8471], ["Sc", 0.4645, 0.7578, 0.6232], ["O", 0.3114, 0.7576, 0.7689], ["O", 0.8104, 0.1565, 0.8086], ["O", 0.7763, 0.3253, 0.5287], ["Si", 0.1836, 0.6524, 0.336], ["Si", 0.1761, 0.78, 0.7301], ["Sc", 0.8406, 0.4545, 0.6499], ["Sc", 0.0137, 0.8774, 0.3627], ["O", 0.1188, 0.0109, 0.9944], ["O", 0.6947, 0.1005, 0.9982], ["O", 0.6127, 0.25, 0.7252], ["Si", 0.0605, 0.9271, 0.9024], ["O", 0.1363, 0.8967, 0.7895], ["Si", 0.8345, 0.3099, 0.4008], ["Si", 0.6502, 0.8771, 0.7122], ["O", 0.4979, 0.565, 0.1148], ["O", 0.9225, 0.202, 0.4034], ["O", 0.8594, 0.9546, 0.4289], ["O", 0.9268, 0.6032, 0.1561], ["O", 0.0329, 0.5715, 0.9671], ["O", 0.3702, 0.8802, 0.5199], ["O", 0.1819, 0.7832, 0.5885], ["O", 0.0796, 0.6867, 0.7478], ["Si", 0.6766, 0.0012, 0.091], ["Sc", 0.9013, 0.5832, 0.3291], ["O", 0.4191, 0.6305, 0.9176], ["O", 0.609, 0.0503, 0.2041], ["O", 0.7684, 0.6957, 0.3727], ["O", 0.6349, 0.4608, 0.2633], ["O", 0.7467, 0.8574, 0.6063], ["Si", 0.8666, 0.9141, 0.5615], ["O", 0.2153, 0.7242, 0.9713], ["Sc", 0.0837, 0.697, 0.0808], ["O", 0.3645, 0.4233, 0.5371], ["Si", 0.2704, 0.184, 0.3223], ["O", 0.3778, 0.0968, 0.3564], ["O", 0.4003, 0.8491, 0.9485], ["Si", 0.9135, 0.5373, 0.0338], ["O", 0.6338, 0.0886, 0.4654], ["O", 0.5283, 0.2721, 0.1988], ["O", 0.2241, 0.5521, 0.423], ["O", 0.024, 0.8243, 0.2053], ["Si", 0.3393, 0.3565, 0.8847], ["O", 0.9718, 0.4409, 0.7408], ["O", 0.9226, 0.4038, 0.0587], ["Sc", 0.6963, 0.601, 0.8355], ["O", 0.3795, 0.4187, 0.0015], ["Si", 0.4691, 0.9626, 0.9657], ["O", 0.6183, 0.8727, 0.3664], ["O", 0.5338, 0.3278, 0.4171], ["O", 0.4579, 0.1534, 0.5981], ["O", 0.8832, 0.2017, 0.016], ["O", 0.2615, 0.7586, 0.3712], ["Si", 0.983, 0.2825, 0.0665], ["Sc", 0.7129, 0.0046, 0.3405], ["Si", 0.8421, 0.0297, 0.7782], ["Sc", 0.047, 0.646, 0.5714], ["O", 0.8856, 0.4219, 0.3469], ["Sc", 0.4761, 0.0216, 0.503], ["O", 0.555, 0.6714, 0.2934], ["O", 0.3736, 0.6333, 0.5801], ["O", 0.9033, 0.5684, 0.5191], ["O", 0.2759, 0.1785, 0.1824], ["O", 0.4621, 0.3486, 0.8089], ["Si", 0.3354, 0.7395, 0.9111], ["Sc", 0.2244, 0.1445, 0.0187], ["O", 0.7935, 0.953, 0.1493], ["O", 0.5894, 0.9187, 0.0275], ["Si", 0.6081, 0.3651, 0.8194], ["O", 0.9971, 0.035, 0.2634], ["O", 0.0508, 0.6827, 0.3874]]}, "run_times": ["r²SCAN and HSE06 on the channel's crystal in our DFT code (4 atoms): 11 s on 16 vCPUs (Intel Xeon).", "melt, quench and vibrations of the glass with PET-MAD, 6 runs (112 atoms): 978 to 3,005 s each on 4 vCPUs (AMD EPYC, Intel Xeon).", "r²SCAN relaxation of the glass in our DFT code, 6 runs (112 atoms): 117 to 459 s each on 16 vCPUs (AMD EPYC).", "levels of the glass in our DFT code, once with HSE06 and twice with dielectric-dependent PBE0, 6 runs (112 atoms): 226 to 379 s each on 16 vCPUs (AMD EPYC, Intel Xeon).", "melt and quench of the insulator on the channel with PET-MAD, 10 runs (289 atoms): 1,068 to 1,931 s each on 16 vCPUs (AMD EPYC, Intel Xeon).", "r²SCAN relaxation of the stack in our DFT code, 10 runs (379 atoms): 428 to 923 s each on 16 vCPUs (AMD EPYC, Intel Xeon)."]}